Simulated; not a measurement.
{"step": "CH2* + O* → CH* + OH*", "face": "Ir(111)", "about": "Part of a network of reactions for the thermal atomic layer deposition of Ir on itself. The slab was cut from the crystal at rev-vdW-DF2's lattice (a = 3.859 Å), and is 11.1 Å thick, with its lowest 67% of atoms held. In rev-vdW-DF2's tests of this slab with Cl, CO and an adatom, a finer k-mesh than the energies' moved an energy of adsorption by up to 0.02 eV (1.0%), a wider cell (where the site was the same) by 0.05 eV (2.3%), and more held layers by 0.06 eV (2.9%), where the percentages are of those energies' mean size.", "method": "Plane-wave PAW DFT in our DFT code. rev-vdW-DF2 made the structures and vibrations, from starts that learned potentials proposed, and r²SCAN+rVV10, optB88-vdW and RPBE are single points on those structures. optB88-vdW is close kin to rev-vdW-DF2, so their agreement shows little, and RPBE has no dispersion, so it binds large fragments too weakly. A star marks what is adsorbed. Each fragment is alone in its cell on a clean face, where a film that grows is crowded and rough. Energies are electronic, with no zero-point energy unless they say so. The slab is Ir96, with its lowest 64 atoms held, in a cell of 1.03 nm² by 27.5 Å, with a dipole correction. Its k-mesh is 2×2 shifted for structures and 3×3 shifted for energies, which are extrapolated from a Gaussian smearing of 0.2 eV. Each energy had a search for lower electronic states. rev-vdW-DF2's also tested for a magnet, and the other methods have spin only where it found one. Wavenumbers are with the slab held still, so by the reduced mass the stretch of a bond to one of its atoms is too low, by up to about half where that atom is much the lighter. Reactants and products are each at their lowest found, and apart, from runs that aren't among those timed here. Atoms count as bonded within 1.22 times the sum of their covalent radii plus 0.1 Å, and hollows of different stacking aren't told apart.", "search": "The learned potential PET-MAD began 18 scans and 40 guesses with the bonds half made, and refined the lowest, which it also tried at 24 other places. DFT tried 2 of the lowest paths, and a lower one may exist. Moves between sites and conformers are taken to be faster than the step. One calculator jumped between all these structures, which is the likely cause of any warning on its trajectory's energy.", "known_errors": ["Against 15 barriers of small molecules on Ru, Rh, Ir and NiAl, derived from measurements (three are those of functionals that match molecular beams, one of them RPBE), the mean absolute error was 0.41 eV (46% of the mean size) in rev-vdW-DF2, 0.50 (55%) in r²SCAN+rVV10, 0.35 (39%) in optB88-vdW and 0.16 (18%) in RPBE. On average rev-vdW-DF2 put the 7 from the gas 0.56 eV (77%) too low, the 5 splittings on the surface 0.29 eV (31%) too low and the 3 recombinations 0.28 eV (22%) too high. In rev-vdW-DF2, 29 differences between them of over 0.2 eV (0.87 on average) were 58% off, and 86% had the right sign. So rev-vdW-DF2 missed our pass mark (0.2 eV and 25%, with differences under 50% off and 85% right in sign). RPBE met it. Trends between faces are barely tested. No measured case had a halogen, a precursor or a large ligand, or was on Mo or a silicide.", "A random 162 steps were searched again on PET-MAD alone, about three times as hard and from another seed. In rev-vdW-DF2 its top was over 0.1 eV lower (about 14% of a typical barrier) in 24, and that much higher in 11. Only 10 of the lower ones were converged saddles that lead to the products, and those were at most 0.5 eV lower.", "As a test of the program alone, VASP made r²SCAN+rVV10 single points on the same structures for 1099 steps of smaller fragments without spin. Its barriers differed from our DFT code's by a mean 0.004 eV (0.6% of their mean size), and by at most 0.03."], "outcome": "The top is a saddle that was converged on DFT's forces, with a negative curvature along its mode. DFT relaxations from its two sides gave the structures before and after it. Those could stop at 0.05 eV/Å, so either may be a shelf and no true minimum.", "top_above_the_reactants_eV": {"rev-vdW-DF2": 1.3, "r²SCAN+rVV10": 1.45, "optB88-vdW": 1.36, "RPBE": 1.26, "range": "0.19 eV, 14% of their mean size (0.15 eV without RPBE)"}, "reaction_energy_eV": {"rev-vdW-DF2": -0.49, "r²SCAN+rVV10": -0.56, "optB88-vdW": -0.42, "RPBE": -0.47, "range": "0.14 eV, 29% of their mean size (0.14 eV without RPBE)", "signs": "agree"}, "rates": {"about": "By transition-state theory, at kT/h over the highest in free energy of the top and the two sides, with no tunnelling, diffusion or count of equivalent paths. Where two fragments meet, a constant is per site, and is to be multiplied by both coverages. The adsorbate's atoms vibrate harmonically on a rigid slab, with imaginary modes and those under 50 cm⁻¹ raised to that, which understates the entropy of what is loosely bound.", "°C": [200, 300, 400], "forward": {"rev-vdW-DF2_zero_point_change_to_the_top_eV": -0.15, "rev-vdW-DF2_prefactor_over_the_top_at_300_°C_per_s": "1.1e+13", "log10_rate_constant_per_s": {"rev-vdW-DF2": [0.7, 2.9, 4.5], "r²SCAN+rVV10": [-0.8, 1.6, 3.4], "optB88-vdW": [0.2, 2.5, 4.1], "RPBE": [1.2, 3.3, 4.8], "range": [2.0, 1.7, 1.4], "range_without_RPBE": [1.5, 1.3, 1.1]}}, "backward": {"rev-vdW-DF2_zero_point_change_to_the_top_eV": -0.16, "rev-vdW-DF2_prefactor_over_the_top_at_300_°C_per_s": "1.2e+13", "log10_rate_constant_per_s": {"rev-vdW-DF2": [-4.3, -1.2, 1.0], "r²SCAN+rVV10": [-6.6, -3.1, -0.7], "optB88-vdW": [-4.1, -1.1, 1.1], "RPBE": [-3.6, -0.7, 1.4], "range": [3.0, 2.4, 2.1], "range_without_RPBE": [2.5, 2.0, 1.8]}}}, "in_rev-vdW-DF2": {"apart": {"CH2*": "C to 2 Ir", "O*": "O to 3 Ir", "CH*": "C to 3 Ir", "OH*": "O to 2 Ir"}, "along_the_path": {"before": {"eV_against_the_top_on_the_structures_mesh": -0.37, "parting_C1–H2_Å": 1.1, "forming_H2–O4_Å": 2.73, "bonded": "C to 3 Ir; H to 1 Ir; O to 1 Ir"}, "top": {"eV_against_the_top_on_the_structures_mesh": 0.0, "parting_C1–H2_Å": 1.25, "forming_H2–O4_Å": 1.43, "bonded": "C to 3 Ir; O to 1 Ir"}, "after": {"eV_against_the_top_on_the_structures_mesh": -1.57, "parting_C1–H2_Å": 2.64, "forming_H2–O4_Å": 0.98, "bonded": "C to 3 Ir; O to 1 Ir"}}, "at_the_top": {"bonds_to_the_slab_Å": {"C1–Ir(s)": [2.05, 2.05, 2.41], "O4–Ir(s)": [1.83]}, "own_bonds_Å": {"C1–H2": 1.25, "C1–H3": 1.11}, "bader_charge_e": -0.79, "bader_charges_e": {"C1": -0.51, "H2": 0.32, "H3": 0.09, "O4": -0.69}, "work_function_eV": {"clean": 5.75, "with_it": 5.72}, "d_band_centre_of_the_bonded_atoms_when_clean_eV": -2.13, "largest_move_of_a_slab_atom_Å": 0.17, "wavenumbers_cm-1": "1057i 129 187 378 482 568 650 657 850 952 1404 2897", "structure_Å": "C1 0.00 0.00 1.49; H2 0.01 1.13 2.03; H3 -0.01 -0.78 2.27; O4 0.01 2.56 1.96; Ir(s) -1.40 0.43 0.06; Ir(s) 0.00 -1.91 0.03; Ir(s) 1.41 0.42 0.06; Ir(s) 0.00 2.89 0.16"}}, "run_times": ["a search for a fragment's poses with the learned potential PET-MAD (99 atoms): 127 s on 16 vCPUs (AMD EPYC).", "a search for a step's saddles with the learned potential PET-MAD (100 atoms): 1,377 s on 16 vCPUs (AMD EPYC).", "rev-vdW-DF2 search for a saddle and its ends in our DFT code, with the learned potential PET-MAD choosing the steps (100 atoms): 753 s on 16 vCPUs (AMD EPYC).", "rev-vdW-DF2 relaxation of a slab in our DFT code (96 atoms): 58 s on 16 vCPUs (AMD EPYC).", "rev-vdW-DF2 single point on a slab in our DFT code, with a search for lower electronic states, 3 runs (96 to 100 atoms): 30 to 462 s each on 16 vCPUs (AMD EPYC).", "r²SCAN+rVV10 single point on a slab in our DFT code, with a search for lower electronic states, 2 runs (96 to 100 atoms): 206 to 219 s each on 16 vCPUs (AMD EPYC).", "optB88-vdW single point on a slab in our DFT code, with a search for lower electronic states, 2 runs (96 to 100 atoms): 52 to 71 s each on 16 vCPUs (AMD EPYC).", "RPBE single point on a slab in our DFT code, with a search for lower electronic states, 2 runs (96 to 100 atoms): 39 to 51 s each on 16 vCPUs (AMD EPYC).", "rev-vdW-DF2 force constants of an adsorbate by finite differences in our DFT code (100 atoms): 460 s on 16 vCPUs (AMD EPYC)."]}